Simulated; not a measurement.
{"formula": "Sr3CoSb2O9", "space_group": "C2/m", "property": "band gap and magnetic moments under pressure", "method": {"name": "r²SCAN+U (U = 2.3 eV on Co), from cells of slightly less and more volume with the shape and atoms relaxed, at 0 K", "program": "dft", "known_error": "In our tests of r²SCAN on nine mostly stiff crystals without moments, the gap's dE/d ln V was on average 1.0 eV from the measured one and its dE/dP 7 meV per GPa, though a soft crystal's error per GPa can be many times that, and those tests say nothing of a magnet's slopes."}, "notes": ["The slopes leave out spin–orbit coupling, which can change them.", "The remaining notes are on the crystal's structure and ground state.", "In our tests on oxides, the gap in r²SCAN with a U missed measured ones by 0.5 eV on average, and was about as often too wide as too narrow.", "r²SCAN+U can choose the wrong magnetic order, or give one to a crystal that really has none.", "With a U, an order of the d orbitals can distort a crystal far more than it really does."], "caution": "Some of these results are doubtful; see the notes after them.", "values": {"gap_slope_with_pressure_meV_per_GPa": 14.9, "gap_slope_with_log_volume_eV": -2.19, "least_direct_gap_slope_with_log_volume_eV": -2.17, "log_moment_slope_with_log_volume": 0.02, "hydrostatic_bulk_modulus_GPa": 147}, "structure": {"cell": {"a": 17.753, "b": 8.124, "c": 5.617, "beta": 108.32}, "sites": [["Sr", "4g", 0, 0.2325, 0], ["Sr", "8j", 0.1732, 0.2422, 0.6749], ["Co", "4i", 0.1668, 0, 0.1674], ["Sb", "2c", 0, 0, 0.5], ["Sb", "2d", 0, 0.5, 0.5], ["Sb", "4i", 0.3345, 0, 0.8332], ["O", "4h", 0, 0.2559, 0.5], ["O", "4i", 0.0668, 0, 0.8474], ["O", "4i", 0.0942, 0, 0.3942], ["O", "4i", 0.2415, 0, 0.9499], ["O", "4i", 0.2681, 0, 0.4824], ["O", "4i", 0.4022, 0, 0.2111], ["O", "4i", 0.4379, 0, 0.7392], ["O", "8j", 0.1606, 0.2611, 0.1577]], "relaxed_in": "r²SCAN+U (U = 2.3 eV on Co)", "starting_structure": "a calculated one from the Materials Project"}, "ground_state": {"method": "r²SCAN+U", "program": "dft", "energy_above_hull_meV_per_atom": 0, "band_gap_eV": 1.63, "band_gap_with_spin_orbit_eV": 1.64, "magnetic_order": "antiferromagnetic"}, "notes_on_the_results": {"notes": ["With 2% less and more volume (steps of 0.02 in ln V), and the shape and atoms relaxed, in the same magnetic order, the pressure changes by +3.08 and −2.80 GPa, which is a bulk modulus of 147 GPa. Each 1% of volume changes a by 0.35%, b by 0.30% and c by 0.35%, and the angles too.", "The r²SCAN+U gap changes by +47 meV when squeezed and by −41 meV when stretched, so dE/d ln V is −2.19 eV and dE/dP is 14.9 meV per GPa.", "The least direct gap changes by +47 meV when squeezed and by −40 meV when stretched, so its dE/d ln V is −2.17 eV and its dE/dP is 14.8 meV per GPa.", "The integral of the spin density's size, which is 0.20 μB per atom, changes by −0.05% when squeezed and by +0.05% when stretched, so d ln m/d ln V is 0.02.", "Its elastic constants didn't settle whether the structure is mechanically stable, and these results are for it with its symmetry kept.", "The remaining notes are on the crystal's structure and ground state.", "The crystal's relaxation began in space group Immm with 30 atoms in the primitive cell, and didn't keep that symmetry."]}, "run_times": {"this_property": ["r²SCAN+U relaxation in a fixed cell, 7 runs (60 atoms, 60 k-points, spin-polarised): from 3.8 min (4 steps) to 6.4 min (3 steps) on 16 vCPUs (AMD EPYC), summing to 35 min.", "r²SCAN+U single point with band energies, 3 runs (60 atoms, 60 k-points, bands at 32 k-points, spin-polarised): 2.1 to 2.5 min each on 16 vCPUs (AMD EPYC), summing to 6.8 min.", "Together these used 11 vCPU-hours."]}}